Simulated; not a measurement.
{"formula": "CaSnSiO5", "space_group": "C2/c", "property": "the electronic and static permittivities, Born charges and optical vibrations at Γ", "method": {"name": "the dielectric response, starting from the crystal as relaxed in RPBE", "program": "our DFT code", "run_in": "RPBE", "as_run": ["Our DFT code calculated the response to a field and the vibrations at Γ by perturbation theory in RPBE, for the relaxed crystal."], "by_quantity": ["birefringence: RPBE, of the electrons alone, at long wavelengths; in size", "refractive index: RPBE, of the electrons alone, at long wavelengths"], "in_general": "Perturbation theory gives the electronic permittivity and, except in most magnets, the Born charges. Where it can't take the ground state's functional, another stands in. Harmonic vibrations give the ions' part. Against measurements, r²SCAN's electronic permittivity was typically 5% off (HSE06's 2%), at worst 31% high or 66% low, and the top frequency 3%. Across 120 crystals, r²SCAN's static permittivity was typically 4% off below 20, and 21% above. Our DFT code gives the electrons' response and force constants. A repeat uses VASP. Our own scripts take slopes where runs give only forces or Berry phases, impose symmetry and sum rules, find the modes, and apply Gonze and Lee's formulas."}, "notes": ["Our DFT code calculated the response to a field and the vibrations at Γ by perturbation theory in RPBE, for the relaxed crystal."], "structure": {"cell": {"a": 6.907, "b": 9.039, "c": 7.35, "beta": 113.95}, "sites": [["Ca", "4e", 0, 0.3358, 0.25], ["Sn", "4a", 0, 0, 0], ["Si", "4e", 0, 0.6799, 0.25], ["O", "4e", 0, 0.0871, 0.25], ["O", "8f", 0.1046, 0.2153, 0.6262], ["O", "8f", 0.1756, 0.436, 0.9069]], "relaxed_in": "RPBE", "starting_structure": "a measured one from the Crystallography Open Database"}, "values": {"electronic_permittivity": 3.45, "static_permittivity": 17.6, "refractive_index": 1.858, "birefringence": 0.052, "lowest_optical_vibration_at_Γ_in_cm⁻¹": 27, "highest_vibration_at_Γ_without_the_longitudinal_shift_in_cm⁻¹": 885, "highest_vibration_at_Γ_with_the_longitudinal_shift_in_cm⁻¹": 938}, "notes_on_the_results": {"notes": ["Electronic permittivity ε∞, with the ions held: 3.55 along b, and from 3.35 to 3.45 in the plane of a and c, with a mean of 3.45. Well below the gap and above the vibrations, the mean gives a refractive index of 1.858, and the birefringence is 0.052.", "Born charges in e, as means over directions: Ca +2.51 (principal values +2.13, +2.47 and +2.93), Sn +4.14, Si +3.22 (principal values +2.95, +3.11 and +3.61), O1 −1.96 (principal values −2.64, −1.98 and −1.25), O2 −1.96 (principal values −2.78, −1.62 and −1.47), O3 −2.00 (principal values −2.99, −1.67 and −1.34).", "Static permittivity, with the ions free and the cell held: 9.72 along b, and from 13.1 to 30.1 in the plane of a and c, with a mean of 17.6. Of the 14.2 that the ions add to the mean, 7.03 comes from the vibration at 52 cm⁻¹ (kinetic energy 79% Ca and 16% Sn). The polar vibrations' mean frequency, weighted by what each adds and taken over inverse squares, is 71 cm⁻¹.", "Optical vibrations at Γ, without the longitudinal shift, run from 27 to 885 cm⁻¹, and number 45. The lowest one's kinetic energy is 84% Ca and 15% O, and the highest one's 66% O and 33% Si. With the field that a long polar wave brings, the highest frequency in any direction is 938 cm⁻¹, and that vibration's kinetic energy is 57% O and 42% Si."]}, "run_times": {"this_calculation": ["Our DFT code, RPBE DFPT Γ-point phonons, permittivity and Born charges with their ground state (16 atoms, 45 k-points, further k-points of its own for the field's response): 14 s on 16 vCPUs (AMD EPYC)."]}}